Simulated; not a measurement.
{"formula": "Nb3O7F", "space_group": "Cmmm", "property": "refractive index and optical absorption", "method": {"name": "r²SCAN by independent particles, moved to HSE06's gap, without excitons, local fields, phonons or spin–orbit coupling", "program": "dft", "known_error": "In our tests on 54 crystals with direct gaps over 1.2 eV, it missed the refractive index measured below the gap by 3% on average, while Abbe numbers were about a quarter too high, and absorption near the edge was often only half the measured."}, "notes": ["The onsets share the error of HSE06's gap. In our tests on 25 oxides of early transition metals to which it gave 2 to 4 eV, HSE06 missed the measured gap, mostly an edge of absorption, by 0.4 eV on average, and was usually too wide.", "The remaining notes are on the crystal's structure and ground state.", "The gap in r²SCAN is typically 20 to 30% too narrow, by our tests."], "caution": "Some of these results are doubtful; see the notes after them.", "structure": {"cell": {"a": 3.836, "b": 20.79, "c": 3.923}, "sites": [["Nb", "2a", 0, 0, 0], ["Nb", "4i", 0, 0.184, 0], ["O", "2b", 0.5, 0, 0], ["O", "4i", 0, 0.0928, 0], ["O", "4i", 0, 0.2904, 0], ["O", "4j", 0, 0.1844, 0.5], ["F", "2d", 0, 0, 0.5]], "relaxed_in": "r²SCAN", "starting_structure": "a calculated one from the Materials Project"}, "values": {"refractive_index_at_long_wavelengths": 2.23, "electronic_permittivity": 4.98, "refractive_index_at_589_nm": 2.35, "refractive_index_at_589_nm_by_polarisation": {"along a": 2.3, "along b": 2.33, "along c": 2.42}, "birefringence_at_long_wavelengths": 0.07, "birefringence_at_589_nm": 0.127, "abbe_number": null, "onset_of_direct_absorption_at_1_per_μm_eV": 3.43, "onset_above_band_gap_eV": 1.22, "onset_of_direct_absorption_at_10_per_μm_eV": 3.49, "direct_absorption_at_589_nm_per_μm": 0, "efficiency_of_an_ideal_solar_cell_0.5_μm_thick_by_direct_absorption_percent": 1.1}, "ground_state": {"method": "r²SCAN", "program": "dft", "energy_above_hull_meV_per_atom": 76, "magnetic_order": "none"}, "notes_on_the_results": {"notes": ["Every transition is moved up by 0.90 eV, which makes the least direct gap 2.76 eV, as in HSE06. The band gap in HSE06 is 2.21 eV, and without phonons nothing is absorbed between the two.", "The transition across r²SCAN's least direct gap, at Γ, is forbidden or nearly so: its Kane energy 2|p|²/m is under 0.01 eV. The first transition at that point whose mean Kane energy is 1 eV or more lies 0.91 eV higher.", "Direct absorption that is under 1 per μm, but can still matter in a thick piece, begins at the least direct gap of 2.76 eV.", "Some polarisation reaches 1 per μm at 3.42 eV, and at 3.61 eV all of them do, a spread of 0.19 eV. By axis, it is first reached at 3.61 eV along a, 3.48 eV along b and 3.42 eV along c.", "Up to 10 eV, the mean ε₂, smoothed by 0.1 eV, has peaks of 8.9 at 5.2 eV and 6.3 at 6.4 eV.", "The mean index rises by 0.1069 from 656 to 486 nm, for an Abbe number of 12.7, which doesn't count, since with phonons the crystal would absorb some of that light across its indirect gap.", "Sunlight (AM1.5G) offers 10.4 mA/cm² above the band gap of 2.21 eV, of which a film 500 nm thick on a mirror, with no reflection at its front, absorbs 0.6 by direct transitions. With only the radiative loss of a perfect absorber with that gap, a film's efficiency would be 1.1%. With so indirect a gap a real film also absorbs with a phonon's help, as silicon does, and could be far more efficient.", "The remaining notes are on the crystal's structure and ground state.", "Another structure of this formula, one built by analogy with a form of Np₃O₇F, in space group Cm, lies 75 meV per atom below the crystal."]}, "run_times": {"this_property": ["HSE06 single point (11 atoms, 100 k-points): 12 s on 16 vCPUs (AMD EPYC).", "r²SCAN single point with independent-particle optics (11 atoms, 100 k-points, 93 bands, k·p interpolation between the k-points): 68 s on 4 vCPUs (Intel Xeon).", "r²SCAN single point with independent-particle optics (11 atoms, 100 k-points, 1 k-point for the optics, 32 empty bands): 18 s on 4 vCPUs (Intel Xeon).", "Together these used 8.9 vCPU-minutes."]}}